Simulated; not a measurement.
{"formula": "KNa2OsO5", "space_group": "Immm", "property": "relaxed structure and formation energy", "method": {"name": "r²SCAN", "program": "dft", "known_error": "On oxides and halides in our tests, it missed measured formation enthalpies by 0.07 eV per atom and volumes by 1% on average. Its competing phases and elements may have used any of our builds. Put on one zero, their energies agreed within 0.13 meV per atom in nine of ten, but about one magnetic run in fifty ended in another state."}, "notes": ["A learned potential took the relaxation's first steps, and DFT finished it. No distortion of lower symmetry was looked for, except any that an order of spins or orbitals brings, so the crystal may be unstable against one.", "The values with spin–orbit coupling rest on a further run, with no atom moved and the spins started along c. All the others leave it out.", "The hull is built from a list of measured and predicted phases of these elements, in the same method. Most of those were relaxed by a learned potential and then loosely by DFT, which in a few left the potential's cell as it was.", "In our tests the cohesive energies of 22 transition metals missed by 0.4 eV per atom on average, and a compound carries its elements' errors in proportion.", "The states at the Fermi level are averaged over about 0.1 eV.", "A label such as O1 counts that element's sites, in the structure's order.", "The formation energy is relative to bcc K, bcc Na, hcp Os and O₂ molecules.", "Our list of phases has no other structure of this formula, so none was compared.", "Without a U, r²SCAN can turn an insulating oxide or halide with moments into a metal.", "The magnetic orders were compared without spin–orbit coupling, which is strong on Os, and can change which is lowest.", "r²SCAN can give a metal moments that are too large, or that the real one lacks, and can choose the wrong order."], "caution": "Some of these results are doubtful; see the notes after them.", "structure": {"cell": {"a": 3.806, "b": 5.866, "c": 10.868}, "sites": [["K", "2a", 0, 0, 0], ["Na", "4j", 0.5, 0, 0.2733], ["Os", "2c", 0.5, 0.5, 0], ["O", "2d", 0.5, 0, 0.5], ["O", "8l", 0, 0.222, 0.3779]], "relaxed_in": "r²SCAN", "before_relaxation": {"source": "a calculated one from the Alexandria database", "space_group": "Immm", "cell": {"a": 3.852, "b": 5.969, "c": 11.062}, "sites": [["K", "2a", 0, 0, 0], ["Na", "4j", 0.5, 0, 0.2725], ["Os", "2c", 0.5, 0.5, 0], ["O", "2d", 0.5, 0, 0.5], ["O", "8l", 0, 0.2216, 0.3782]]}}, "values": {"formation_energy_eV_per_atom": -1.531, "energy_above_hull_meV_per_atom": 45, "cohesive_energy_eV_per_atom": 4.34, "band_gap_eV": 0.0, "states_at_fermi_level_per_eV_per_atom": 0.17, "unenhanced_sommerfeld_coefficient_mJ_per_K2_per_mol_of_atoms": 0.41, "density_g_per_cm3": 4.86, "volume_Å3_per_atom": 13.48, "magnetic_order": "antiferromagnetic", "kind_of_order_is_decided_in_this_method": false, "net_moment_μB_per_formula_unit": 0.0, "formation_energy_with_spin_orbit_eV_per_atom": -1.534, "band_gap_with_spin_orbit_eV": 0.0, "states_at_fermi_level_with_spin_orbit_per_eV_per_atom": 0.19, "dimensions_of_bonding": 3, "is_polar": false, "nearest_neighbours_Å": {"Os–O": 1.86, "Na–O": 2.32, "K–O": 2.84}, "neighbours": {"K": "10 O (8 at 2.84 and 2 at 2.93 Å)", "Na": "7 O (2 at 2.32, 1 at 2.46 and 4 at 2.57 Å)", "Os": "6 O (4 at 1.86 and 2 at 1.90 Å) [OsO₆ octahedron]", "O1": "2 Os at 1.90 Å (180° apart), 2 Na at 2.46 Å and 2 K at 2.93 Å", "O2": "1 Os at 1.86 Å, 3 Na (1 at 2.32 and 2 at 2.57 Å) and 2 K at 2.84 Å"}, "shortest_distances_of_other_pairs_Å": {"Na–Os": 3.11, "K–Os": 3.5, "K–Na": 3.53, "Na–Na": 3.53, "K–K": 3.81, "Os–Os": 3.81}, "lowest_mixture_of_other_formulas": [{"formula": "K3NaOs2O9", "space_group": "P6_3/mmc", "share_of_atoms": 0.556, "formation_energy_eV_per_atom": -1.541, "structure_is_from": "the Materials Project"}, {"formula": "Na5OsO6", "space_group": "C2/m", "share_of_atoms": 0.444, "formation_energy_eV_per_atom": -1.619, "structure_is_from": "the Materials Project"}], "energy_above_that_mixture_meV_per_atom": 45}, "notes_on_the_results": {"notes": ["Through its 7 O, Na shares faces with 2 Os, edges with 6 Na, and corners with 1 Na and 2 Os. Through its 6 O, Os shares faces with 4 Na, and corners with 4 Na and 2 Os (Os–O–Os 180°). That count leaves out K.", "The magnetic order is undecided, since the lowest states are too close to rank with confidence.", "Its electrons could fill whole bands, but these overlap the next by at least 0.90 eV."]}, "run_times": {"relaxation_and_ground_state": ["The learned potential PET-MAD, first guess at the structure, which DFT may not use (9 atoms): 13 s on 4 vCPUs (AMD EPYC).", "r²SCAN single point, 7 runs (9 atoms): from 12 s (243 k-points, light settings) to 21 s (324 k-points, spin-polarised, light settings) on 4 vCPUs (Intel Xeon), summing to 1.9 min.", "r²SCAN single point, 9 runs (spin-polarised): from 11 s (9 atoms, 800 k-points) to 26 s (36 atoms, 100 k-points) on 16 vCPUs (Intel Xeon), summing to 2.5 min.", "r²SCAN relaxation, 2 runs (spin-polarised): 18 s (9 atoms, 320 k-points, 4 steps) and 28 s (36 atoms, 36 k-points, 5 steps) on 16 vCPUs (Intel Xeon).", "r²SCAN single point with band energies (18 atoms, 392 k-points, bands at 195 k-points, spin-polarised): 42 s on 16 vCPUs (Intel Xeon).", "r²SCAN single point with density of states (18 atoms, 108 k-points, 864-point k-mesh for the density of states, spin-polarised): 19 s on 16 vCPUs (Intel Xeon).", "r²SCAN+SOC single point with density of states (18 atoms, 108 k-points, 864-point k-mesh for the density of states): 92 s on 16 vCPUs (Intel Xeon).", "Together these used 1.7 vCPU-hours."]}}